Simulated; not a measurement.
{"formula": "Ba3Pd7Ag2", "space_group": "R-3m", "property": "orbital make-up of the electronic states", "method": {"name": "r²SCAN, with Löwdin's projections of the states", "program": "our DFT code", "known_error": "In our tests on 61 crystals, our DFT code and VASP agreed within 0.05 eV on a centre and 1 point on a share nine times in ten, but another choice of orbitals often changes a share by 10 to 60% of itself, and typically moves a centre by 0.1 eV, or by 0.3 for an early metal's d and 0.7 for a metal's p."}, "notes": ["Our DFT code projects the states on free atoms' orbitals, made orthogonal by Löwdin's method, and our own script averages over energy, so counts and shares are approximate.", "A shell's centre is the mean energy of the middle 80% of its filled states, over all its element's atoms, and its marks are the means around their 10% and 90% points. Its count includes its share of the bonds, so a formally empty shell has one too.", "Energies are from the Fermi level, and states are counted down to −12 eV, or −17 for Ba 5p. A shell may have gaps between its marks, so its centre is a mean and needn't be a level. Weight in a distant band can pull a mark far out, and the centre too.", "Densities of states are of both spins, and are converged to about 5%, except beside narrow peaks and in dips. Those at the Fermi level are averaged over about 0.1 eV, so beside a steep edge they take in its tail.", "The empty d shell of Ba is projected on for the shares, and not for the counts.", "The d shell of Ba is wide enough to take in part of the neighbours' states, so its weight at the Fermi level can be too high.", "These states are calculated without spin–orbit coupling, which would split Ba 5p."], "caution": "Some of these results are doubtful; see the notes after them.", "structure": {"cell": {"a": 5.668, "c": 27.095}, "sites": [["Ba", "3a", 0, 0, 0], ["Ba", "6c", 0, 0, 0.1387], ["Pd", "3b", 0, 0, 0.5], ["Pd", "18h", 0.1667, 0.8333, 0.4162], ["Ag", "6c", 0, 0, 0.333]], "relaxed_in": "r²SCAN", "starting_structure": "a calculated one from the Alexandria database"}, "values": {"filled_shells": {"Ba 5p": {"electrons_per_atom": 6.0, "centre_eV": -13.63, "lower_mark_eV": -14.1, "upper_mark_eV": -12.5}, "Pd 4d": {"electrons_per_atom": 9.5, "centre_eV": -2.39, "lower_mark_eV": -3.9, "upper_mark_eV": -1.1}, "Ag 4d": {"electrons_per_atom": 9.9, "centre_eV": -4.78, "lower_mark_eV": -5.3, "upper_mark_eV": -2.9}}, "states_at_the_fermi_level_per_eV_per_atom": 0.2, "mean_states_per_eV_per_atom_in_ranges_from_the_fermi_level": {"−1.5 to 0 eV": 0.85, "−0.3 to 0 eV": 0.18, "0 to 0.3 eV": 0.24, "0 to 1.5 eV": 0.35}, "shares_at_the_fermi_level_percent": {"Pd 4d": 36, "Ba 5d": 20, "Ag 4d": 1, "the rest": 43}, "states_at_the_fermi_level_per_eV_per_atom_of_its_element": {"Ba 5d": 0.16, "Pd 4d": 0.12, "Ag 4d": 0.018}}, "ground_state": {"method": "r²SCAN", "program": "our DFT code", "energy_above_hull_meV_per_atom": 0, "magnetic_order": "none"}, "notes_on_the_results": {"notes": ["Within 1.5 eV of the Fermi level the density of states, per eV and atom and averaged over about 0.1 eV, is highest (2.45) at the lower end of that range. Within 1.5 eV of the Fermi level it is lowest (0.18) at −0.15 eV.", "The rest of the states lies in shells that aren't named, such as most elements' outer s, or in no orbital, as between the atoms. At the Fermi level it is so large that the named shells are a poor description. Most metals' empty p shells aren't projected on, so their neighbours' counts and shares take in part of that weight."]}, "run_times": {"this_property": ["Our DFT code, r²SCAN single point with density of states, 2 runs (12 atoms, 8×8×8 k-mesh, 14×14×14 k-mesh for the density of states): 50 to 58 s each on 16 vCPUs (AMD EPYC).", "Of these, the runs added for the analysis of the shells (methods run: r²SCAN) used 15 vCPU-minutes.", "Of these, the runs added for the analysis of the Fermi level (methods run: r²SCAN) used 13 vCPU-minutes.", "A calculation may also rest on runs that weren't added for it."]}}